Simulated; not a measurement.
{"formula": "Cr23C6", "space_group": "Fm-3m", "property": "a calculation that gave no result", "of": {"calculation": "a slab", "settings": {"faces": 3, "most_electrons": 2100, "hybrid_electrons": 1200, "states": true, "thickness": 12, "hybrid": false}, "face": "(1 0 0)", "cut": "1 of 2"}, "method": {"name": "a slab, for the crystal as relaxed in r²SCAN", "program": "dft"}, "notes": ["Those differ slightly, which adds to the error of any difference between the runs, and can by itself fail a check.", "The remaining notes are on the crystal's structure and ground state.", "r²SCAN puts the magnetic metals Cr, Fe and Co too low in energy beside many of their compounds, so one that has been made can seem unstable, most of all where that element is among its competing phases.", "r²SCAN can give a metal moments that are too large, or that the real one lacks, and can choose the wrong order."], "caution": "The crystal's structure or ground state is in some doubt; see the notes after the results.", "structure": {"cell": {"a": 10.715}, "sites": [["Cr", "4a", 0, 0, 0], ["Cr", "8c", 0.25, 0.25, 0.25], ["Cr", "32f", 0.3824, 0.3824, 0.3824], ["Cr", "48h", 0, 0.17, 0.17], ["C", "24e", 0.2733, 0, 0]], "relaxed_in": "r²SCAN", "starting_structure": "a measured one from the Crystallography Open Database"}, "ground_state": {"method": "r²SCAN", "program": "dft", "energy_above_hull_meV_per_atom": 95, "magnetic_order": "ferrimagnetic", "kind_of_order_is_decided_in_this_method": false}, "notes_on_the_results": {"notes": ["The slab of (1 0 0) gave no values. A run needed more time or memory than it was given.", "The remaining notes are on the crystal's structure and ground state.", "The magnetic order is undecided, since most of the net moment is that of Cr spins, alone or in chains or layers, on which the other spins' couplings largely cancel, and no order was obtained that differs only in that these alternate.", "In its magnetic order, a distortion strains the crystal by up to 0.3% and shifts atoms by up to 0.07 Å, which is averaged out in the structure that is given."]}, "run_times": {"this_calculation": ["The learned potential PET-OMat, first guess at the structure, which DFT may not use (29 atoms): 15 s on 4 vCPUs (AMD EPYC).", "The learned potential PET-OMat, screening and relaxations of candidate slabs, 4 runs: from 65 s (at most 96 atoms, 1 face) to 99 s (at most 117 atoms, 1 face) on 16 vCPUs (AMD EPYC), summing to 5.6 min.", "r²SCAN relaxation in a fixed cell (58 atoms, 25 k-points, spin-polarised, cell with vacuum, 8 steps): 6.9 min on 16 vCPUs (AMD EPYC).", "r²SCAN single point (58 atoms, 64 k-points, spin-polarised, cell with vacuum): 47 min on 32 vCPUs (Intel Xeon).", "r²SCAN single point (29 atoms, 704 k-points, spin-polarised): 4.8 min on 32 vCPUs (AMD EPYC).", "r²SCAN relaxation in a fixed cell, with its SCF unconverged, 6 runs (spin-polarised, cell with vacuum): from 1.7 h (58 atoms, 25 k-points, 2 steps) to 6.1 h (87 atoms, 20 k-points) on 16 vCPUs (AMD EPYC), summing to 21 h.", "r²SCAN relaxation in a fixed cell, out of memory, 4 runs (spin-polarised, cell with vacuum): from 7 s (58 atoms, 25 k-points) to 22 s (87 atoms, 20 k-points) on 32 vCPUs (AMD EPYC), summing to 50 s.", "r²SCAN relaxation in a fixed cell, unfinished, 2 runs (87 atoms, 20 k-points, spin-polarised, cell with vacuum): 7.5 to 10 h each on 16 vCPUs (AMD EPYC).", "Together these used 649 vCPU-hours."]}}